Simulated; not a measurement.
{"formula": "CsTl2ZnCl5", "space_group": "I4/mcm", "property": "spin–orbit splittings at the band edges", "method": {"name": "r²SCAN with spin–orbit coupling", "program": "dft", "known_error": "In our tests on 11 semiconductors with no atom heavier than tellurium, r²SCAN's split-off energies were typically 5% under the measured ones (in Carrier and Wei, arXiv:cond-mat/0403409), while its gaps are usually too narrow, and its spin splittings have had only one test against measurement (Sakano et al., arXiv:1205.3005)."}, "notes": ["The bands, and so the gap, were made self-consistent with spin–orbit coupling, with no atom moved.", "The crystal has an inversion, which with time reversal keeps every level twofold, so no band's spins are split.", "Coordinates of k are in the reciprocal axes of the conventional cell.", "The remaining notes are on the crystal's structure and ground state.", "Without spin–orbit coupling, the gap in r²SCAN+rVV10 of a halide of Tl or Pb is typically about 10% too narrow.", "With spin–orbit coupling a gap in r²SCAN+rVV10 is usually too narrow, so it needn't be nearer the real one than the gap without."], "values": {"r²SCAN_gap_without_the_coupling_eV": 3.85, "r²SCAN_gap_with_the_coupling_eV": 3.57, "valence_top_at": "zone-boundary point k = (0, 0, 1)", "conduction_bottom_at": "zone-boundary point k = (0, 0, 1)", "valence_spin_splitting_meV": 0, "valence_spin_splitting_coefficient_α_eV_Å": 0, "conduction_spin_splitting_meV": 0, "conduction_spin_splitting_coefficient_α_eV_Å": 0}, "structure": {"cell": {"a": 8.528, "c": 14.292}, "sites": [["Cs", "4a", 0, 0, 0.25], ["Tl", "8h", 0.1614, 0.6614, 0], ["Zn", "4b", 0, 0.5, 0.25], ["Cl", "4c", 0, 0, 0], ["Cl", "16l", 0.1471, 0.6471, 0.3483]], "relaxed_in": "r²SCAN+rVV10", "starting_structure": "a calculated one from the Alexandria database"}, "ground_state": {"method": "r²SCAN+rVV10", "program": "dft", "energy_above_hull_meV_per_atom": 0, "magnetic_order": "none"}, "notes_on_the_results": {"notes": ["Without the coupling, neither edge is a threefold level that lies clear of the other bands, so no split-off energy is given."]}, "run_times": {"this_property": ["r²SCAN single point, 2 runs (18 atoms): 9 s (16 k-points) and 17 s (75 k-points) on 4 vCPUs (Intel Xeon).", "r²SCAN single point with band energies (18 atoms, 16 k-points, bands at 38 k-points): 7 s on 16 vCPUs (Intel Xeon).", "r²SCAN single point with band energies (18 atoms, 16 k-points, bands at 11 k-points): 29 s on 4 vCPUs (Intel Xeon).", "r²SCAN+SOC single point with band energies (18 atoms, 16 k-points, with a search for the band edges over many further k-points): 39 s on 16 vCPUs (Intel Xeon).", "Together these used 16 vCPU-minutes."]}}